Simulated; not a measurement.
{"formula": "Se2O5", "space_group": "P2_1/c", "property": "point defect", "of": {"defect": "F on O's site", "site": ["O", "4e", 0.2082, 0.6098, 0.8777]}, "method": {"name": "r²SCAN+rVV10 supercell at one k-point, searched from several starting structures in PBEsol, corrected for its size, and set against HSE06's band edges", "program": "VASP 6.6.1, with our DFT code for the band edges and the permittivity, and pydefect 0.10.1 for the correction", "known_error": "Twenty donors' levels were 0.15 eV from measured ones on average, but the seven deeper than 0.1 eV were 0.4 off and the worst 1.4; formation energies were 0.5 eV off for Schottky and Frenkel pairs, nearly all in halides, and a like calculation of neutral oxygen vacancies was 0.8 eV off."}, "notes": ["The remaining notes are on the crystal's structure and ground state.", "The gap in r²SCAN+rVV10 is typically 20 to 30% too narrow, by our tests."], "caution": "Some of these results are doubtful; see the notes after them.", "structure": {"cell": {"a": 4.494, "b": 6.956, "c": 13.59, "beta": 92.37}, "sites": [["Se", "4e", 0.0015, 0.2033, 0.1291], ["Se", "4e", 0.1483, 0.2483, 0.8618], ["O", "4e", 0.2082, 0.6098, 0.8777], ["O", "4e", 0.2073, 0.154, 0.0384], ["O", "4e", 0.2062, 0.7567, 0.6408], ["O", "4e", 0.2332, 0.5167, 0.3446], ["O", "4e", 0.2476, 0.2103, 0.2294]], "relaxed_in": "r²SCAN+rVV10", "starting_structure": "a measured one from the Crystallography Open Database"}, "values": {"host_band_gap_eV": 4.68, "stable_charges": [1, -1], "further_charges_may_be_stable": true, "transition_levels": [{"charges": "+1/-1", "above_valence_band_eV": 1.93, "below_conduction_band_eV": 2.75}], "formation_energy_with_fermi_level_at_valence_band_top_eV": {"+1": -1.24, "-1": 2.62}, "formation_energy_with_fermi_level_in_mid_gap_eV": 0.28, "growth_for_these_energies": {"chemical_potentials_from_elements_at_0_K_eV": {"F": -1.81, "O": 0.0}, "in_equilibrium_with": ["the phases into which the crystal would decompose, in its place", "solid SeO₂ from the Materials Project", "solid SeOF₂ from the Materials Project"]}}, "ground_state": {"method": "r²SCAN+rVV10", "program": "our DFT code", "energy_above_hull_meV_per_atom": 80, "magnetic_order": "none"}, "notes_on_the_results": {"notes": ["Charges from +1 to −1 were calculated, in a supercell of 112 atoms whose images lie 11.4 Å apart. There, at one mean-value k-point, away from Γ, VASP relaxed 13 defect structures with PBEsol, and then, with r²SCAN+rVV10, the best at each charge that the defect held. A relaxation stops, often at its first step in the second functional, once it is predicted to gain under 4 meV more in the first or 8 meV in the second, and that gain is counted. One that runs out of steps may have up to 50 meV left. The size correction (after Kumagai and Oba) uses a static permittivity of 3.0 to 14.2 by axis. Of three sites it is on the one that is lowest at a charge of +1, by 0.04 and 0.07 eV in PBEsol. Its other charges were started only there, and on another site its levels may differ. Of the five sites that O has, only three were calculated.", "Aligned by the mean electrostatic potential, HSE06's valence-band top lies 0.59 eV below r²SCAN+rVV10's, and its conduction-band bottom 0.46 eV above r²SCAN+rVV10's, whose gap is 3.63 eV with the supercell's settings. Unless it is said below, a deep level stays put while those edges move, so its depth changes by that edge's shift.", "The level (+1/−1) takes more than one electron at once, but there the charge 0 lies 0.09 eV higher with its hole self-trapped (and its self-interaction taken out), so near that a negative U isn't shown.", "At a charge of +1, it has 1 Se at 1.74 Å, where O had 1 Se at 1.61 Å, and lies 0.3 Å off the site. At a charge of −1, it has 1 Se at 1.85 Å, where O had 1 Se at 1.61 Å (of which 1 Se is now 2.59 Å away), and lies 1.3 Å off the site.", "By these energies the crystal can't form from O₂ at 1000 K and 1 bar (−1.10 eV for O), so, of the growths that its competing phases allow, the one that needs the least of that gas is taken, whether or not it is the best. These energies put the crystal 71 meV per atom above its competing phases of other formulas, so it is taken as level with them, which narrows the chemical potentials' range or fixes them.", "The following capture's numbers are only for information, and aren't settled, since one of its two states is never stable. At a charge of 0 the defect can capture an electron from the conduction-band bottom, which frees 2.84 eV. The atoms then move, by 6.6 amu^½ Å in mass-weighted distance, and give 1.58 eV to phonons, so the emission peaks at 1.26 eV. Of that relaxation, 0.28 eV is the correction for the cell's size, mostly for the ions' polarisation beyond it. The motion and its forces are only those within the cell. By the forces that set off that motion, the phonons' mean energy is 57 meV, and so the Huang–Rhys factor is 28. That makes the band 0.70 eV wide at half its height in the cold, and 0.79 eV at 300 K. The two states' parabolas cross 0.25 eV up, which is the classical barrier to capture without light. Any error in HSE06's gap passes into these energies. This capture is at the level (0/−1), 1.84 eV above the valence-band top and 2.84 eV below the conduction-band bottom. That isn't among the levels above, since the state at a charge of 0 misses being stable by 0.09 eV where it comes nearest. In that state the hole traps itself. 75% of its orbital is on one O, with 16% on another O nearby. The first O's bond to Se, of 1.60 Å, lengthens by 0.11 Å. Another bond of 2.12 Å, between one O and one Se, lengthens by 0.42 Å.", "At a charge of +1 at least one starting structure didn't settle, or rearranged the whole cell, and is left out.", "With the Fermi level at the valence-band top, the formation energy is 0.78 eV at a charge of 0. By these runs that charge is never stable.", "With the Fermi level less than 1.24 eV above the valence-band top, or less than 2.06 eV below the conduction-band bottom, its energy is below zero, so it would form until it had pushed the Fermi level back. No growth is in equilibrium with so unstable a crystal. Its own atoms' chemical potentials are on average 0.07 eV higher than those that are used, and one element's may be many times that, which would shift the formation energies, but not the levels.", "Only the nearest neighbours are listed, so longer bonds may be left out. HSE06 often makes so wide a gap too narrow, by a few tenths of an eV or, in the widest, by over 2 eV, so levels may lie further from one edge or both than is given, and one just inside the true gap may be missed. The edges' error also passes into the formation energies of charged states, and of those with a shallow or localised carrier.", "The remaining notes are on the crystal's structure and ground state.", "Learned potentials relaxed some other structures of this formula and put them higher, and DFT didn't calculate them, so one may still be lower."]}, "run_times": {"this_property": ["Our DFT code, r²SCAN single point, 2 runs (28 atoms): 18 s (24 k-points) and 27 s (96 k-points) on 4 vCPUs (Intel Xeon 6975P-C).", "Our DFT code, r²SCAN single point with band energies (28 atoms, 24 k-points, bands at 59 k-points): 3 s on one H100 GPU.", "Our DFT code, r²SCAN single point with band energies, 4 runs (28 atoms): from 24 s (24 k-points, bands at 23 k-points) to 48 s (70 k-points, bands at 4 k-points) on 4 vCPUs (Intel Xeon), summing to 2.4 min.", "Our DFT code, HSE06 single point with band energies (28 atoms, 18 k-points, bands at 4 k-points): 2.5 min on 16 vCPUs (AMD EPYC).", "Our DFT code, r²SCAN DFPT Γ-point phonons, permittivity and Born charges with their ground state (28 atoms, 24 k-points, further k-points of its own for the field's response): 80 s on 16 vCPUs (AMD EPYC).", "pydefect, finite-size charge corrections, 24 runs: 2 to 5 s each on 4 vCPUs (Intel Xeon), summing to 60 s.", "Its runs, timed or not, include those on the perfect crystal, and any on an element, but not those behind its hull of competing phases."]}}